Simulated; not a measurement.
{"formula": "SrMgVF6", "space_group": "P-31c", "property": "band gap and magnetic moments under pressure", "method": {"name": "r²SCAN+U (U = 1 eV on V), from cells of slightly less and more volume with the shape and atoms relaxed, at 0 K", "program": "dft", "known_error": "In our tests of r²SCAN on nine mostly stiff crystals without moments, the gap's dE/d ln V was on average 1.0 eV from the measured one and its dE/dP 7 meV per GPa, though a soft crystal's error per GPa can be many times that, and those tests say nothing of a magnet's slopes."}, "notes": ["The remaining notes are on the crystal's structure and ground state.", "In our tests on five chlorides and bromides, the gap in r²SCAN with a U was up to 1.5 eV too narrow. We have tested no fluoride, whose gap may be several eV too narrow.", "r²SCAN+U can choose the wrong magnetic order, or give one to a crystal that really has none."], "caution": "The crystal's structure or ground state is in some doubt; see the notes after the results.", "values": {"gap_slope_with_pressure_meV_per_GPa": 29.2, "gap_slope_with_log_volume_eV": -2.09, "least_direct_gap_slope_with_log_volume_eV": -2.09, "log_moment_slope_with_log_volume": 0.01, "hydrostatic_bulk_modulus_GPa": 71.4}, "structure": {"cell": {"a": 5.352, "c": 10.333}, "sites": [["Sr", "2b", 0, 0, 0], ["Mg", "2c", "1/3", "2/3", 0.25], ["V", "2d", "2/3", "1/3", 0.25], ["F", "12i", 0.0136, 0.3672, 0.144]], "relaxed_in": "r²SCAN+U (U = 1 eV on V)", "starting_structure": "a calculated one from the Alexandria database"}, "ground_state": {"method": "r²SCAN+U", "program": "dft", "energy_above_hull_meV_per_atom": 29, "band_gap_eV": 2.57, "magnetic_order": "ferromagnetic", "kind_of_order_is_decided_in_this_method": false}, "notes_on_the_results": {"notes": ["With 2% less and more volume (steps of 0.02 in ln V), and the shape and atoms relaxed, in the same magnetic order, the pressure changes by +1.49 and −1.37 GPa, which is a bulk modulus of 71.4 GPa. Each 1% of volume changes a by 0.22% and c by 0.55%.", "The r²SCAN+U gap changes by +41 meV when squeezed and by −43 meV when stretched, so dE/d ln V is −2.09 eV and dE/dP is 29.2 meV per GPa.", "The gap stays direct, so the least direct gap has nearly the same slope.", "The integral of the spin density's size, which is 0.34 μB per atom, changes by −0.02% when squeezed and by +0.02% when stretched, so d ln m/d ln V is 0.01. The net moment doesn't change.", "The remaining notes are on the crystal's structure and ground state.", "The magnetic order is undecided, since the lowest states are too close to rank with confidence.", "The gap depends on the order: in r²SCAN+U and on the same k-points, another state, with opposed spins and no net moment, has a gap that is 0.12 eV wider."]}, "run_times": {"this_property": ["r²SCAN+U relaxation in a fixed cell, 5 runs (18 atoms, 196 k-points, spin-polarised): from 12 s (1 step) to 24 s (4 steps) on 16 vCPUs (AMD EPYC), summing to 90 s.", "r²SCAN+U single point with band energies, 3 runs (18 atoms, 196 k-points, bands at 31 k-points, spin-polarised): 13 to 15 s each on 16 vCPUs (AMD EPYC), summing to 41 s.", "Together these used 35 vCPU-minutes."]}}